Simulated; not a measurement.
{"material": "In₀.₀₆₂₅Ga₀.₉₃₇₅N/In₀.₃₁₂₅Al₀.₆₈₇₅N on ZnO(10−10)", "family": "junctions of wurtzite nitrides and oxides", "design": {"substrate": "ZnO", "face": "10-10", "first": "In0.0625Ga0.9375N", "second": "In0.3125Al0.6875N"}, "junction": "In₀.₀₆₂₅Ga₀.₉₃₇₅N/In₀.₃₁₂₅Al₀.₆₈₇₅N on ZnO(10−10)", "substrate": "ZnO", "face": "10-10", "method": "VASP 6.6.1, with our DFT code for larger cells. Each layer is strained to the substrate's lattice and relaxed in r²SCAN+rVV10. Its band edges are HSE06's, plus the shift that spin–orbit coupling gives the valence edge in r²SCAN. A superlattice of the two, relaxed in r²SCAN, lines them up. An alloy's conduction edge is the centre of its lowest unfolded valley. For the second layer, our DFT code then relaxed the small cell and several random ones of 256 atoms in r²SCAN+rVV10, under the same strain, and calculated their levels in HSE06. The random cells' mean edges take the place of the small cell's. They are lined up with that cell by the mean potential at their atoms. The two programs' energies are matched at the small cell's highest filled and lowest empty levels, and our DFT code's unfolded weights are scaled to match VASP's in the small cell. The superlattice, the spin–orbit shift and the structures that are shown are the small cell's.", "check_against_measurements": {"summary": "Against ten measured wurtzite junctions, all with GaN or ZnO as one side, changes in the barrier for holes were worse than predicting none. That comes from ScAlN on GaN, which missed a second-hand value (Jin et al., 2020, as quoted by Lonergan et al., 2026) by 0.79 eV. Our DFT code gives the same barrier within 0.01, and the cause is unchecked. Scandium was left out of these rules after that was seen. The other nine missed by 0.07 on average, where their measured barriers average only 0.11 and none is over 0.25, so they miss the bar too. Of four barriers for electrons, two came out at about half the measured value, and one at over twice it. Larger barriers are unchecked, and the gaps weren't scored.", "properties": {"barrier for electrons": {"bar": "missed, with only four measured junctions against the six needed, which were 0.18 eV off on barriers that average 0.33", "least_change_taken_as_resolved": "0.35 eV"}, "barrier for holes": {"bar": "missed, with an error in a change of 0.25 eV, or 0.09 without one junction with scandium, where predicting no change has 0.17 and the bar is half of that", "least_change_taken_as_resolved": "0.35 eV"}}, "failed": {"barrier for holes, counting one junction with scandium, which was then left out of the family": "an error in a change of 0.25 eV, against a bar of 0.09 and 0.17 for predicting no change"}}, "limits": "The atoms are at rest and the interfaces abrupt. Each layer is taken as coherent and uniform, whether or not it could be grown so. This method's gaps are mostly too small, by up to about 0.3 eV in cubic III–V compounds, 0.5 in cubic II–VI ones and 0.9 in ZnO, so it can close a narrow gap that is really open. In the second layer, the small cell lines indium up in a chain, which tends to lift and split its top valence levels. That is why the edges are from larger cells. The splitting and the structures that are shown, the superlattice's too, have the chain, and aren't the random alloy's. The random cells' standard errors are only from the scatter between them, and their edges aren't known to have converged with their size. In the second layer, the highest level of some random cells is a tail state with little of Γ's weight, and their band itself lies lower. The alloy of the first layer has only its small cell. An alloy's small cell can split its top valence bands without any strain, which lifts its valence edge. The small cell also mixes the valleys, so the conduction edge can lie 0.3 eV or more above the cell's lowest level, and is then uncertain by about 0.1. The check against measurements was made without the larger cells, so it doesn't test that step.", "definition": "A barrier is the step in energy that a carrier meets in passing from the first layer into the second, as the mean of the superlattice's two interfaces. For electrons it is the second layer's conduction edge less the first's, and for holes the first layer's valence edge less the second's.", "barriers_eV": {"HSE06": {"electrons": -0.001, "holes": 0.289}, "HSE06 with spin–orbit coupling": {"electrons": -0.001, "holes": 0.288}}, "alignment_as_calculated": "of type II, with electrons in the second layer and holes in the first, whose edges lie 2.89 eV apart, though its smaller barrier is near enough to zero for the method's error to change the type", "first_layer": {"material": "In0.0625Ga0.9375N", "cell": "one special quasirandom structure of 32 atoms", "unstrained_a_by_Vegards_law_A": 3.204, "mean_strain_in_plane_percent": 0.37, "strain_along_growth_axis_percent": -0.26, "mean_tensile_stress_in_plane_GPa": 1.2, "mean_bond_lengths_A": {"Ga–N": 1.955, "In–N": 2.098}, "band_gap_eV": {"HSE06": 2.886, "HSE06 with spin–orbit coupling": 2.889}, "HSE06_valleys_above_conduction_edge_eV": {"Γ": [0.0], "U": [2.35, 2.3, 2.35], "M": [3.35, 3.16, 3.35], "K": [3.35]}, "r2SCAN_splitting_of_top_two_valence_bands_by_strain_and_the_cells_low_symmetry_eV": 0.055, "structure_before_relaxing": {"cell_A": [[10.428, 0.0, 0.0], [0.0, 6.456, 0.0], [0.0, -3.228, 5.537]], "symbols": ["In", "N", "Ga", "N", "Ga", "N", "Ga", "N", "Ga", "N", "Ga", "N", "Ga", "N", "Ga", "N", "Ga", "N", "Ga", "N", "Ga", "N", "Ga", "N", "Ga", "N", "Ga", "N", "Ga", "N", "Ga", "N"], "positions_A": [[1.304, 0.0, 1.846], [3.259, 0.0, 1.846], [3.91, 1.614, 0.923], [0.652, 1.614, 0.923], [1.304, -1.614, 4.614], [3.259, -1.614, 4.614], [3.91, 0.0, 3.691], [0.652, 0.0, 3.691], [1.304, 3.228, 1.846], [3.259, 3.228, 1.846], [3.91, 4.842, 0.923], [0.652, 4.842, 0.923], [1.304, 1.614, 4.614], [3.259, 1.614, 4.614], [3.91, 3.228, 3.691], [0.652, 3.228, 3.691], [6.518, 0.0, 1.846], [8.473, 0.0, 1.846], [9.124, 1.614, 0.923], [5.866, 1.614, 0.923], [6.518, -1.614, 4.614], [8.473, -1.614, 4.614], [9.124, 0.0, 3.691], [5.866, 0.0, 3.691], [6.518, 3.228, 1.846], [8.473, 3.228, 1.846], [9.124, 4.842, 0.923], [5.866, 4.842, 0.923], [6.518, 1.614, 4.614], [8.473, 1.614, 4.614], [9.124, 3.228, 3.691], [5.866, 3.228, 3.691]]}, "structure_after_relaxing": {"cell_A": [[10.428, 0.0, 0.0], [0.0, 6.456, 0.0], [0.0, -3.228, 5.535]], "symbols": ["In", "N", "Ga", "N", "Ga", "N", "Ga", "N", "Ga", "N", "Ga", "N", "Ga", "N", "Ga", "N", "Ga", "N", "Ga", "N", "Ga", "N", "Ga", "N", "Ga", "N", "Ga", "N", "Ga", "N", "Ga", "N"], "positions_A": [[1.311, -0.0, 1.838], [3.43, 0.0, 1.839], [3.946, 1.63, 0.915], [0.595, 1.712, 0.873], [1.289, -1.603, 4.616], [3.262, -1.61, 4.61], [3.945, -0.0, 3.708], [0.595, 0.0, 3.803], [1.29, 3.228, 1.835], [3.263, 3.228, 1.837], [3.946, 4.826, 0.915], [0.595, 4.744, 0.873], [1.289, 1.603, 4.616], [3.262, 1.61, 4.61], [3.895, 3.228, 3.693], [0.664, 3.228, 3.697], [6.512, 0.0, 1.843], [8.483, 0.0, 1.839], [9.084, 1.631, 0.915], [5.897, 1.622, 0.923], [6.514, -1.621, 4.607], [8.462, -1.624, 4.601], [9.085, -0.0, 3.708], [5.896, -0.0, 3.704], [6.514, 3.228, 1.853], [8.461, 3.228, 1.853], [9.084, 4.825, 0.915], [5.897, 4.834, 0.923], [6.514, 1.621, 4.607], [8.462, 1.624, 4.601], [9.122, 3.228, 3.692], [5.855, 3.228, 3.696]]}}, "second_layer": {"material": "In0.3125Al0.6875N", "cell": "one special quasirandom structure of 32 atoms, and 12 random cells of 256 for its edges", "unstrained_a_by_Vegards_law_A": 3.24, "mean_strain_in_plane_percent": -0.07, "strain_along_growth_axis_percent": -0.04, "mean_tensile_stress_in_plane_GPa": -1.1, "mean_bond_lengths_A": {"Al–N": 1.917, "In–N": 2.109}, "band_gap_eV": {"HSE06": 3.174, "HSE06 with spin–orbit coupling": 3.175}, "standard_errors_of_the_random_cells_mean_eV": {"valence_edge": 0.019, "conduction_edge": 0.008, "gap": 0.021}, "small_cells_HSE06_valleys_above_its_own_conduction_edge_eV": {"Γ": [0.0], "U": [2.06, 2.06, 2.06], "K": [2.71], "M": [2.9, 2.89, 2.91]}, "small_cells_r2SCAN_splitting_of_top_two_valence_bands_by_strain_and_its_low_symmetry_eV": 0.039, "small_cells_own_highest_level_above_the_valence_edge_eV": 0.198, "structure_before_relaxing": {"cell_A": [[10.428, 0.0, 0.0], [0.0, 6.456, 0.0], [0.0, -3.228, 5.614]], "symbols": ["In", "N", "Al", "N", "In", "N", "Al", "N", "Al", "N", "In", "N", "In", "N", "Al", "N", "In", "N", "Al", "N", "Al", "N", "Al", "N", "Al", "N", "Al", "N", "Al", "N", "Al", "N"], "positions_A": [[1.304, 0.0, 1.871], [3.259, 0.0, 1.871], [3.91, 1.614, 0.936], [0.652, 1.614, 0.936], [1.304, -1.614, 4.679], [3.259, -1.614, 4.679], [3.91, 0.0, 3.743], [0.652, 0.0, 3.743], [1.304, 3.228, 1.871], [3.259, 3.228, 1.871], [3.91, 4.842, 0.936], [0.652, 4.842, 0.936], [1.304, 1.614, 4.679], [3.259, 1.614, 4.679], [3.91, 3.228, 3.743], [0.652, 3.228, 3.743], [6.518, 0.0, 1.871], [8.473, 0.0, 1.871], [9.124, 1.614, 0.936], [5.866, 1.614, 0.936], [6.518, -1.614, 4.679], [8.473, -1.614, 4.679], [9.124, 0.0, 3.743], [5.866, 0.0, 3.743], [6.518, 3.228, 1.871], [8.473, 3.228, 1.871], [9.124, 4.842, 0.936], [5.866, 4.842, 0.936], [6.518, 1.614, 4.679], [8.473, 1.614, 4.679], [9.124, 3.228, 3.743], [5.866, 3.228, 3.743]]}, "structure_after_relaxing": {"cell_A": [[10.428, 0.0, 0.0], [0.0, 6.456, 0.0], [0.0, -3.228, 5.61]], "symbols": ["In", "N", "Al", "N", "In", "N", "Al", "N", "Al", "N", "In", "N", "In", "N", "Al", "N", "In", "N", "Al", "N", "Al", "N", "Al", "N", "Al", "N", "Al", "N", "Al", "N", "Al", "N"], "positions_A": [[1.262, 0.012, 1.885], [3.443, 0.129, 1.958], [3.946, 1.652, 0.954], [0.518, 1.749, 0.986], [1.328, -1.639, 4.671], [3.487, -1.623, 4.671], [4.015, 0.013, 3.76], [0.43, -0.025, 3.771], [1.211, 3.206, 1.887], [3.159, 3.09, 1.967], [3.944, 4.79, 0.947], [0.542, 4.698, 1.005], [1.265, 1.63, 4.653], [3.403, 1.62, 4.52], [3.988, 3.213, 3.712], [0.462, 3.242, 3.585], [6.537, 0.044, 1.866], [8.663, -0.001, 1.855], [9.076, 1.638, 0.928], [5.833, 1.778, 0.868], [6.49, -1.597, 4.688], [8.415, -1.626, 4.686], [9.027, -0.013, 3.755], [5.895, 0.014, 3.887], [6.556, 3.225, 1.86], [8.44, 3.209, 1.869], [9.068, 4.803, 0.934], [6.059, 4.719, 0.857], [6.556, 1.615, 4.665], [8.466, 1.619, 4.667], [9.011, 3.231, 3.719], [5.922, 3.232, 3.718]]}}, "superlattice_before_relaxing": {"cell_A": [[10.428, 0.0, 0.0], [0.0, 6.456, 0.0], [0.0, 0.0, 22.29]], "symbols": ["In", "N", "Ga", "N", "Ga", "N", "Ga", "N", "Ga", "N", "Ga", "N", "Ga", "N", "Ga", "N", "Ga", "N", "Ga", "N", "Ga", "N", "Ga", "N", "Ga", "N", "Ga", "N", "Ga", "N", "Ga", "N", "In", "N", "Ga", "N", "Ga", "N", "Ga", "N", "Ga", "N", "Ga", "N", "Ga", "N", "Ga", "N", "Ga", "N", "Ga", "N", "Ga", "N", "Ga", "N", "Ga", "N", "Ga", "N", "Ga", "N", "Ga", "N", "In", "N", "Al", "N", "In", "N", "Al", "N", "Al", "N", "In", "N", "In", "N", "Al", "N", "In", "N", "Al", "N", "Al", "N", "Al", "N", "Al", "N", "Al", "N", "Al", "N", "Al", "N", "In", "N", "Al", "N", "In", "N", "Al", "N", "Al", "N", "In", "N", "In", "N", "Al", "N", "In", "N", "Al", "N", "Al", "N", "Al", "N", "Al", "N", "Al", "N", "Al", "N", "Al", "N"], "positions_A": [[1.311, 6.456, 1.838], [3.43, 0.0, 1.839], [3.946, 1.63, 0.915], [0.595, 1.712, 0.873], [1.289, 4.853, 4.616], [3.262, 4.846, 4.61], [3.945, -0.0, 3.708], [0.595, -0.0, 3.803], [1.29, 3.228, 1.835], [3.263, 3.228, 1.837], [3.946, 4.826, 0.915], [0.595, 4.744, 0.873], [1.289, 1.603, 4.616], [3.262, 1.61, 4.61], [3.895, 3.228, 3.693], [0.664, 3.228, 3.697], [6.512, 0.0, 1.843], [8.483, -0.0, 1.839], [9.084, 1.631, 0.915], [5.897, 1.622, 0.923], [6.514, 4.835, 4.607], [8.462, 4.832, 4.601], [9.085, -0.0, 3.708], [5.896, 6.456, 3.704], [6.514, 3.228, 1.853], [8.461, 3.228, 1.853], [9.084, 4.825, 0.915], [5.897, 4.834, 0.923], [6.514, 1.621, 4.607], [8.462, 1.624, 4.601], [9.122, 3.228, 3.692], [5.855, 3.228, 3.696], [1.311, 3.228, 7.373], [3.43, 3.228, 7.374], [3.946, 4.858, 6.45], [0.595, 4.94, 6.408], [1.289, 1.625, 10.151], [3.262, 1.618, 10.145], [3.945, 3.228, 9.243], [0.595, 3.228, 9.338], [1.29, -0.0, 7.37], [3.263, -0.0, 7.372], [3.946, 1.598, 6.45], [0.595, 1.516, 6.408], [1.289, 4.831, 10.151], [3.262, 4.838, 10.145], [3.895, -0.0, 9.228], [0.664, 0.0, 9.232], [6.512, 3.228, 7.378], [8.483, 3.228, 7.374], [9.084, 4.859, 6.45], [5.897, 4.85, 6.458], [6.514, 1.607, 10.142], [8.462, 1.604, 10.136], [9.085, 3.228, 9.243], [5.896, 3.228, 9.239], [6.514, -0.0, 7.388], [8.461, -0.0, 7.388], [9.084, 1.597, 6.45], [5.897, 1.606, 6.458], [6.514, 4.849, 10.142], [8.462, 4.852, 10.136], [9.122, -0.0, 9.227], [5.855, 6.456, 9.231], [1.262, 0.012, 12.955], [3.443, 0.129, 13.028], [3.946, 1.652, 12.024], [0.518, 1.749, 12.056], [1.328, 4.817, 15.741], [3.487, 4.833, 15.741], [4.015, 0.013, 14.83], [0.43, 6.431, 14.841], [1.211, 3.206, 12.957], [3.159, 3.09, 13.037], [3.944, 4.79, 12.017], [0.542, 4.698, 12.075], [1.265, 1.63, 15.723], [3.403, 1.62, 15.59], [3.988, 3.213, 14.782], [0.462, 3.242, 14.655], [6.537, 0.044, 12.936], [8.663, 6.455, 12.925], [9.076, 1.638, 11.998], [5.833, 1.778, 11.938], [6.49, 4.859, 15.758], [8.415, 4.83, 15.756], [9.027, 6.443, 14.825], [5.895, 0.014, 14.957], [6.556, 3.225, 12.93], [8.44, 3.209, 12.939], [9.068, 4.803, 12.004], [6.059, 4.719, 11.927], [6.556, 1.615, 15.736], [8.466, 1.619, 15.737], [9.011, 3.231, 14.79], [5.922, 3.232, 14.788], [1.262, 3.24, 18.565], [3.443, 3.357, 18.638], [3.946, 4.88, 17.634], [0.518, 4.977, 17.666], [1.328, 1.589, 21.351], [3.487, 1.605, 21.351], [4.015, 3.241, 20.44], [0.43, 3.203, 20.45], [1.211, 6.434, 18.567], [3.159, 6.318, 18.647], [3.944, 1.562, 17.627], [0.542, 1.47, 17.685], [1.265, 4.858, 21.333], [3.403, 4.848, 21.2], [3.988, 6.441, 20.392], [0.462, 0.014, 20.265], [6.537, 3.272, 18.546], [8.663, 3.227, 18.535], [9.076, 4.866, 17.608], [5.833, 5.006, 17.548], [6.49, 1.631, 21.368], [8.415, 1.602, 21.366], [9.027, 3.215, 20.435], [5.895, 3.242, 20.567], [6.556, 6.453, 18.54], [8.44, 6.437, 18.549], [9.068, 1.575, 17.614], [6.059, 1.491, 17.537], [6.556, 4.843, 21.345], [8.466, 4.847, 21.346], [9.011, 0.003, 20.399], [5.922, 0.004, 20.398]]}, "superlattice_after_relaxing": {"cell_A": [[10.428, 0.0, 0.0], [0.0, 6.456, 0.0], [0.0, 0.0, 22.29]], "symbols": ["In", "N", "Ga", "N", "Ga", "N", "Ga", "N", "Ga", "N", "Ga", "N", "Ga", "N", "Ga", "N", "Ga", "N", "Ga", "N", "Ga", "N", "Ga", "N", "Ga", "N", "Ga", "N", "Ga", "N", "Ga", "N", "In", "N", "Ga", "N", "Ga", "N", "Ga", "N", "Ga", "N", "Ga", "N", "Ga", "N", "Ga", "N", "Ga", "N", "Ga", "N", "Ga", "N", "Ga", "N", "Ga", "N", "Ga", "N", "Ga", "N", "Ga", "N", "In", "N", "Al", "N", "In", "N", "Al", "N", "Al", "N", "In", "N", "In", "N", "Al", "N", "In", "N", "Al", "N", "Al", "N", "Al", "N", "Al", "N", "Al", "N", "Al", "N", "Al", "N", "In", "N", "Al", "N", "In", "N", "Al", "N", "Al", "N", "In", "N", "In", "N", "Al", "N", "In", "N", "Al", "N", "Al", "N", "Al", "N", "Al", "N", "Al", "N", "Al", "N", "Al", "N"], "positions_A": [[1.316, 6.455, 1.913], [3.444, 0.002, 1.811], [4.003, 1.621, 0.877], [0.551, 1.709, 0.998], [1.284, 4.853, 4.654], [3.261, 4.847, 4.601], [3.948, 0.001, 3.695], [0.588, -0.001, 3.86], [1.283, 3.225, 1.899], [3.278, 3.222, 1.8], [4.008, 4.83, 0.908], [0.546, 4.743, 1.008], [1.282, 1.603, 4.65], [3.258, 1.608, 4.59], [3.894, 3.227, 3.676], [0.664, 3.228, 3.752], [6.528, 0.001, 1.835], [8.484, -0.001, 1.826], [9.049, 1.626, 0.872], [5.952, 1.603, 0.864], [6.511, 4.836, 4.6], [8.459, 4.831, 4.61], [9.084, -0.001, 3.705], [5.897, 6.456, 3.689], [6.522, 3.225, 1.822], [8.455, 3.223, 1.837], [9.047, 4.824, 0.877], [5.956, 4.85, 0.874], [6.515, 1.621, 4.596], [8.46, 1.624, 4.606], [9.119, 3.228, 3.687], [5.855, 3.228, 3.672], [1.304, 3.226, 7.386], [3.424, 3.214, 7.353], [3.937, 4.861, 6.452], [0.588, 4.944, 6.442], [1.278, 1.634, 10.171], [3.264, 1.625, 10.235], [3.931, 3.211, 9.223], [0.571, 3.212, 9.334], [1.279, 0.007, 7.393], [3.258, 0.019, 7.364], [3.943, 1.598, 6.427], [0.583, 1.516, 6.434], [1.229, 4.828, 10.13], [3.183, 4.837, 10.0], [3.88, 0.024, 9.225], [0.64, 0.019, 9.25], [6.504, 3.229, 7.363], [8.472, 3.227, 7.4], [9.076, 4.861, 6.473], [5.89, 4.858, 6.454], [6.483, 1.646, 10.171], [8.444, 1.609, 10.243], [9.066, 3.217, 9.282], [5.887, 3.236, 9.211], [6.503, 0.005, 7.402], [8.45, 0.003, 7.425], [9.074, 1.597, 6.467], [5.894, 1.603, 6.448], [6.545, 4.829, 10.134], [8.497, 4.85, 10.219], [9.098, 0.015, 9.28], [5.852, 6.463, 9.265], [1.261, 0.014, 12.888], [3.427, 0.123, 13.054], [3.883, 1.66, 12.066], [0.557, 1.753, 11.947], [1.333, 4.817, 15.704], [3.491, 4.834, 15.753], [4.02, 0.012, 14.844], [0.441, 6.435, 14.79], [1.22, 3.211, 12.899], [3.143, 3.105, 13.073], [3.882, 4.792, 12.001], [0.59, 4.702, 11.948], [1.273, 1.634, 15.69], [3.414, 1.622, 15.612], [3.992, 3.217, 14.799], [0.458, 3.243, 14.601], [6.528, 0.043, 12.931], [8.669, 6.457, 12.936], [9.107, 1.644, 12.037], [5.772, 1.795, 11.992], [6.498, 4.858, 15.761], [8.425, 4.831, 15.747], [9.034, 6.444, 14.826], [5.903, 0.014, 14.964], [6.543, 3.224, 12.959], [8.442, 3.214, 12.95], [9.107, 4.804, 12.035], [5.995, 4.703, 11.978], [6.56, 1.614, 15.744], [8.475, 1.619, 15.732], [9.012, 3.232, 14.79], [5.928, 3.231, 14.809], [1.267, 3.244, 18.561], [3.451, 3.374, 18.66], [3.956, 4.878, 17.635], [0.53, 4.974, 17.635], [1.325, 1.581, 21.341], [3.478, 1.598, 21.257], [4.026, 3.251, 20.461], [0.448, 3.225, 20.462], [1.224, 6.425, 18.551], [3.167, 6.3, 18.655], [3.944, 1.566, 17.655], [0.561, 1.47, 17.666], [1.327, 4.86, 21.357], [3.476, 4.849, 21.323], [3.999, 6.42, 20.392], [0.481, -0.013, 20.256], [6.548, 3.268, 18.567], [8.678, 3.228, 18.509], [9.087, 4.864, 17.584], [5.846, 4.995, 17.55], [6.519, 1.589, 21.335], [8.426, 1.596, 21.257], [9.042, 3.224, 20.397], [5.901, 3.229, 20.601], [6.567, 6.447, 18.524], [8.454, 6.433, 18.514], [9.083, 1.574, 17.597], [6.062, 1.495, 17.545], [6.522, 4.862, 21.347], [8.426, 4.848, 21.265], [9.029, -0.011, 20.348], [5.924, -0.006, 20.365]]}, "run_times": ["r²SCAN+rVV10 relaxation of the 32-atom cell in our DFT code (32 atoms): 23 s on 16 vCPUs (Intel Xeon).", "HSE06 levels of the 32-atom cell in our DFT code (32 atoms): 30 s on 16 vCPUs (Intel Xeon).", "r²SCAN+rVV10 relaxation of a random cell of 256 atoms in our DFT code, 12 runs (256 atoms): 121 to 288 s each on 32 vCPUs (AMD EPYC, Intel Xeon).", "HSE06 levels of a random cell of 256 atoms in our DFT code, 6 runs (256 atoms): 79 to 175 s each on 32 vCPUs (AMD EPYC, Intel Xeon).", "HSE06 levels of a random cell of 256 atoms in our DFT code, 6 runs (256 atoms): 14 to 21 s each on one H100."]}